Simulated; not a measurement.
{"material": "amorphous Ti₀.₇Al₀.₃O₁.₈₅ on InGaP₂", "family": "amorphous insulators on silicon, germanium and other cubic channels", "design": {"channel": "InGaP2", "host": "Ti", "guest": "Al", "share": 0.3, "nitrogen": 0}, "what": "one periodic stack of amorphous Ti₀.₇Al₀.₃O₁.₈₅ and InGaP₂(001), with two interfaces", "formula": "Al14Ga24In24Ti33O99P40", "method": "A stack is periodic, with two abrupt interfaces on InGaP₂(001), and has no native oxide, interlayer, hydrogen or fixed charge. Both of the channel's faces end in Ga and In. The insulator has just enough extra anions to take the electrons of the faces' cut bonds. The channel is an unstrained, ordered cell of eight atoms, and not a random alloy. The insulator was melted and quenched between the faces by the learned potential PET-MAD, with every mass set to 25 u, under restraints that keep the channel whole, its back bonds free of anions, the anions apart and the film unpolarised. Then r²SCAN relaxed it for up to about eight steps at one k-point, with the channel's inner planes held, and lined up the two sides by the potentials at their atoms. The insulator's edges are medians over 6 cells of the glass alone, which PET-MAD quenched and r²SCAN relaxed. They are from PBE0 with 1/ε∞ of exact exchange, in one snapshot of PET-MAD's zero-point and 300 K vibrations. The channel's edges are HSE06's at r²SCAN's lattice, with the valence edge raised as spin–orbit coupling raises r²SCAN's. The code is our DFT code, but for the channel's lattice and spin–orbit shift and the glass's ε∞, which are VASP's.", "check_against_measurements": {"summary": "This method failed its check, against internal photoemission from one group on 12 channels and photoemission from seven groups on silicon. Between channels, a change in the insulator's conduction edge over the channel's valence edge was 0.68 eV off (root mean square), where 0.5 was allowed and predicting no change gives 0.70. A change of insulator was 0.69 eV off for electrons, against 0.64, and 0.87 for holes, against 0.92. Without silica, both were about twice as far off as predicting no change. Against internal photoemission, the conduction edges of insulators other than silica lay 0.5 eV too low on silicon, on average, and 0.5 eV too high on germanium. Barriers for holes were 0.7 eV too high on average, and Al₂O₃'s and HfO₂'s on silicon 0.9 to 2.3 eV too high. Nine of the alloy channels weren't compared, SiGe among them. The channel's gap, which the barrier for electrons subtracts, is unchecked, as are the density, the permittivity and the bonds.", "properties": {}}, "caveats": ["The potential feels no long-range field, and it sets where the ions near the interface end up, and so the interface's dipole. Melting eight pairs again in r²SCAN moved their mean barriers by up to 0.7 eV, and the standard errors leave that out.", "A stack has a gap if r²SCAN gives it over 0.3 eV at its one k-point. The others are averaged in, and the mean is unsound if they are the majority.", "By our own rule, a cell is partly crystallised if its cations' strongest Bragg peak is over half a perfect crystal's. Glassy ones have 0.15 to 0.4 of it, and some lie between.", "The hybrid's gaps of these glasses can miss those of real films by about 2 eV either way. Silica's is 9.9 eV against a measured 8.9 (Afanas'ev and Stesmans, 2000)."], "this_stack": {"electron_barrier_ev": 0.894, "hole_barrier_ev": 2.655, "r2scan_gap_at_one_k_point_ev": 1.524}, "mean_of_all_stacks": {"electron_barrier_ev": 0.91, "hole_barrier_ev": 2.639, "percent_with_a_gap": 100.0}, "partly_crystallised": false, "strongest_bragg_peak_of_the_cations": 0.26, "mean_atom_of_the_channel_faces": {"bonds_to_insulator_anions": 2.375, "bonds_to_insulator_cations": 0.375, "bonds_along_the_face": 0.0, "share_with_under_four_bonds": 0.0}, "largest_force_left_ev_angstrom": 0.307, "quench_ps": 14.1, "structure_from_learned_potential": {"lattice_angstrom": [[11.355, 0.0, 0.0], [0.0, 11.355, 0.0], [0.0, 0.0, 32.064]], "sites_fractional": [["Ga", 0.9893, 0.0242, 0.4385], ["In", 0.2437, 0.2327, 0.4457], ["Ga", 0.0305, 0.5302, 0.4451], ["In", 0.2406, 0.8081, 0.4651], ["Ga", 0.5058, 0.9966, 0.432], ["In", 0.7307, 0.2332, 0.442], ["Ga", 0.4915, 0.5257, 0.4353], ["In", 0.7209, 0.7411, 0.4413], ["P", 0.1182, 0.3775, 0.3999], ["P", 0.3882, 0.1331, 0.3969], ["P", 0.1122, 0.8815, 0.4042], ["P", 0.3718, 0.6542, 0.3991], ["P", 0.6087, 0.3784, 0.4011], ["P", 0.8789, 0.1392, 0.3925], ["P", 0.6188, 0.8708, 0.3901], ["P", 0.89, 0.6339, 0.4044], ["Ga", 0.0047, 0.2583, 0.3532], ["In", 0.2489, 0.9984, 0.3555], ["Ga", 0.0035, 0.7547, 0.3562], ["In", 0.2558, 0.5072, 0.3564], ["Ga", 0.5019, 0.2544, 0.3529], ["In", 0.7549, 0.0027, 0.3516], ["Ga", 0.4945, 0.746, 0.3518], ["In", 0.7546, 0.501, 0.3565], ["P", 0.1144, 0.125, 0.3099], ["P", 0.3856, 0.375, 0.3099], ["P", 0.1144, 0.625, 0.3099], ["P", 0.3856, 0.875, 0.3099], ["P", 0.6144, 0.125, 0.3099], ["P", 0.8856, 0.375, 0.3099], ["P", 0.6144, 0.625, 0.3099], ["P", 0.8856, 0.875, 0.3099], ["Ga", 0.0, 0.0, 0.2656], ["In", 0.25, 0.25, 0.2656], ["Ga", 0.0, 0.5, 0.2656], ["In", 0.25, 0.75, 0.2656], ["Ga", 0.5, 0.0, 0.2656], ["In", 0.75, 0.25, 0.2656], ["Ga", 0.5, 0.5, 0.2656], ["In", 0.75, 0.75, 0.2656], ["P", 0.1144, 0.375, 0.2213], ["P", 0.3856, 0.125, 0.2213], ["P", 0.1144, 0.875, 0.2213], ["P", 0.3856, 0.625, 0.2213], ["P", 0.6144, 0.375, 0.2213], ["P", 0.8856, 0.125, 0.2213], ["P", 0.6144, 0.875, 0.2213], ["P", 0.8856, 0.625, 0.2213], ["Ga", 0.0, 0.25, 0.1771], ["In", 0.25, 0.0, 0.1771], ["Ga", 0.0, 0.75, 0.1771], ["In", 0.25, 0.5, 0.1771], ["Ga", 0.5, 0.25, 0.1771], ["In", 0.75, 0.0, 0.1771], ["Ga", 0.5, 0.75, 0.1771], ["In", 0.75, 0.5, 0.1771], ["P", 0.1144, 0.125, 0.1328], ["P", 0.3856, 0.375, 0.1328], ["P", 0.1144, 0.625, 0.1328], ["P", 0.3856, 0.875, 0.1328], ["P", 0.6144, 0.125, 0.1328], ["P", 0.8856, 0.375, 0.1328], ["P", 0.6144, 0.625, 0.1328], ["P", 0.8856, 0.875, 0.1328], ["Ga", 0.0052, 0.0025, 0.0857], ["In", 0.2444, 0.2499, 0.0865], ["Ga", 0.0026, 0.5, 0.089], ["In", 0.2436, 0.7528, 0.0872], ["Ga", 0.4936, 0.0056, 0.0892], ["In", 0.7526, 0.2475, 0.0877], ["Ga", 0.4938, 0.5052, 0.0887], ["In", 0.7505, 0.7491, 0.0901], ["P", 0.1157, 0.3834, 0.0424], ["P", 0.3713, 0.1134, 0.0408], ["P", 0.123, 0.8802, 0.038], ["P", 0.3704, 0.6195, 0.0428], ["P", 0.611, 0.3787, 0.0476], ["P", 0.8915, 0.1297, 0.0409], ["P", 0.6093, 0.8762, 0.0497], ["P", 0.888, 0.6255, 0.047], ["Ga", 0.9921, 0.2761, 0.9961], ["In", 0.2886, 0.9582, 0.9853], ["Ga", 0.9907, 0.7548, 0.001], ["In", 0.2596, 0.4829, 0.9899], ["Ga", 0.4895, 0.2556, 0.0078], ["In", 0.7546, 0.9859, 0.0077], ["Ga", 0.4988, 0.7471, 0.0074], ["In", 0.7458, 0.5059, 0.0059], ["O", 0.3694, 0.2292, 0.638], ["Al", 0.0323, 0.2131, 0.6778], ["Ti", 0.6119, 0.1236, 0.9277], ["O", 0.0848, 0.9032, 0.8414], ["Al", 0.3608, 0.678, 0.5617], ["Ti", 0.0849, 0.9828, 0.895], ["Ti", 0.4314, 0.3801, 0.9157], ["O", 0.6679, 0.9112, 0.6109], ["O", 0.7168, 0.5887, 0.746], ["O", 0.1546, 0.6894, 0.8797], ["O", 0.7239, 0.0468, 0.749], ["O", 0.5349, 0.2682, 0.9128], ["Ti", 0.7971, 0.4557, 0.7382], ["O", 0.3197, 0.6734, 0.6139], ["O", 0.7663, 0.0452, 0.5442], ["O", 0.7961, 0.6218, 0.5322], ["Al", 0.233, 0.2071, 0.6154], ["O", 0.2802, 0.5446, 0.5515], ["Ti", 0.4935, 0.9703, 0.8084], ["O", 0.3992, 0.7682, 0.883], ["O", 0.637, 0.3423, 0.8105], ["Ti", 0.5079, 0.8564, 0.9073], ["Ti", 0.6119, 0.8135, 0.6518], ["Ti", 0.7678, 0.1461, 0.7073], ["O", 0.1336, 0.089, 0.7733], ["O", 0.2582, 0.305, 0.7961], ["Al", 0.1, 0.4543, 0.713], ["Al", 0.1318, 0.242, 0.7718], ["Ti", 0.8447, 0.9146, 0.9229], ["Ti", 0.2113, 0.9508, 0.7805], ["O", 0.6628, 0.1115, 0.6659], ["O", 0.3287, 0.7715, 0.5199], ["O", 0.2991, 0.5694, 0.8296], ["O", 0.1767, 0.7811, 0.7824], ["O", 0.4809, 0.881, 0.6669], ["O", 0.6351, 0.0765, 0.4622], ["Ti", 0.1563, 0.0761, 0.5205], ["O", 0.1001, 0.5082, 0.6605], ["O", 0.0361, 0.5502, 0.5858], ["O", 0.2899, 0.9333, 0.7332], ["O", 0.7571, 0.4662, 0.6785], ["O", 0.0763, 0.6555, 0.9662], ["Ti", 0.7616, 0.6361, 0.7994], ["Ti", 0.1967, 0.51, 0.6116], ["O", 0.0222, 0.334, 0.7965], ["O", 0.5934, 0.4827, 0.5476], ["O", 0.1675, 0.6015, 0.468], ["O", 0.7697, 0.5577, 0.9437], ["O", 0.4233, 0.8856, 0.4614], ["Ti", 0.8831, 0.1554, 0.8762], ["O", 0.8502, 0.7321, 0.8411], ["O", 0.709, 0.9848, 0.9452], ["O", 0.4572, 0.2767, 0.531], ["Ti", 0.8471, 0.1896, 0.5563], ["Ti", 0.6926, 0.2033, 0.7936], ["Al", 0.6762, 0.8958, 0.7439], ["O", 0.9837, 0.8266, 0.9043], ["O", 0.0894, 0.1348, 0.4659], ["O", 0.9181, 0.129, 0.6985], ["O", 0.7112, 0.272, 0.536], ["O", 0.7341, 0.8105, 0.7844], ["O", 0.285, 0.301, 0.8941], ["O", 0.3385, 0.9746, 0.8161], ["Ti", 0.9203, 0.4731, 0.6522], ["Al", 0.6316, 0.6219, 0.9333], ["Ti", 0.121, 0.2803, 0.9071], ["O", 0.8067, 0.5142, 0.6065], ["Ti", 0.9885, 0.4424, 0.8332], ["O", 0.9493, 0.3275, 0.6504], ["O", 0.6409, 0.7643, 0.9123], ["O", 0.975, 0.4764, 0.4969], ["O", 0.9416, 0.0408, 0.9233], ["Al", 0.4073, 0.6342, 0.6583], ["O", 0.8771, 0.2539, 0.4799], ["O", 0.5834, 0.8823, 0.8446], ["O", 0.4444, 0.4025, 0.8531], ["O", 0.6365, 0.5942, 0.8294], ["O", 0.52, 0.8987, 0.7549], ["O", 0.134, 0.4264, 0.8616], ["O", 0.564, 0.1118, 0.8062], ["Ti", 0.2507, 0.4887, 0.4989], ["O", 0.2907, 0.5505, 0.922], ["O", 0.205, 0.9678, 0.9286], ["O", 0.3832, 0.4609, 0.4719], ["O", 0.9582, 0.5428, 0.8926], ["O", 0.5539, 0.1557, 0.5858], ["O", 0.4801, 0.9824, 0.5362], ["O", 0.8614, 0.9523, 0.4673], ["Ti", 0.2863, 0.3919, 0.8399], ["O", 0.8474, 0.493, 0.797], ["Al", 0.3069, 0.6493, 0.879], ["O", 0.2608, 0.1142, 0.5707], ["O", 0.945, 0.4873, 0.7149], ["O", 0.1864, 0.5337, 0.746], ["Ti", 0.6722, 0.0719, 0.6113], ["O", 0.1159, 0.4234, 0.9444], ["O", 0.1212, 0.1492, 0.6428], ["O", 0.6472, 0.8331, 0.4964], ["O", 0.6084, 0.6055, 0.4676], ["O", 0.5421, 0.5132, 0.909], ["O", 0.0143, 0.16, 0.5406], ["O", 0.0421, 0.6015, 0.8156], ["Al", 0.7385, 0.852, 0.8383], ["O", 0.1418, 0.9307, 0.5075], ["Ti", 0.4095, 0.1209, 0.5443], ["O", 0.5708, 0.3899, 0.6223], ["O", 0.0774, 0.1368, 0.874], ["Ti", 0.8553, 0.4359, 0.9181], ["O", 0.088, 0.2097, 0.9555], ["O", 0.3972, 0.3597, 0.9739], ["O", 0.7465, 0.2857, 0.7401], ["O", 0.5976, 0.6354, 0.9863], ["Ti", 0.5816, 0.3162, 0.5619], ["O", 0.8107, 0.1669, 0.6081], ["O", 0.8712, 0.3656, 0.972], ["O", 0.595, 0.1544, 0.9825], ["Al", 0.4083, 0.8496, 0.7154], ["O", 0.7559, 0.1819, 0.9051], ["O", 0.8714, 0.8478, 0.9787], ["O", 0.353, 0.4862, 0.6529], ["O", 0.5149, 0.7134, 0.549], ["O", 0.8227, 0.1719, 0.8234], ["O", 0.7043, 0.8335, 0.6956], ["O", 0.3911, 0.7005, 0.7058], ["Ti", 0.1862, 0.6279, 0.79], ["Ti", 0.6065, 0.4493, 0.8524], ["Ti", 0.0202, 0.7601, 0.8538], ["Ti", 0.9081, 0.5149, 0.5551], ["Ti", 0.1046, 0.57, 0.9206], ["O", 0.1734, 0.3445, 0.497], ["O", 0.1083, 0.2974, 0.7184], ["Ti", 0.7286, 0.9758, 0.4961], ["O", 0.9498, 0.315, 0.8845], ["O", 0.3075, 0.119, 0.4957], ["O", 0.5725, 0.6383, 0.643], ["O", 0.8088, 0.9593, 0.8672], ["O", 0.204, 0.362, 0.6003], ["O", 0.5028, 0.0201, 0.9065], ["O", 0.7417, 0.4156, 0.8803], ["Al", 0.6675, 0.5104, 0.6358], ["Ti", 0.0041, 0.306, 0.5056], ["Al", 0.431, 0.3609, 0.6424], ["O", 0.4338, 0.8454, 0.966], ["Ti", 0.636, 0.6161, 0.526], ["Al", 0.4761, 0.8424, 0.5128], ["O", 0.9213, 0.3504, 0.5557]]}, "structure_after_r2scan": {"lattice_angstrom": [[11.355, 0.0, 0.0], [0.0, 11.355, 0.0], [0.0, 0.0, 32.064]], "sites_fractional": [["Ga", 0.9895, 0.0213, 0.4374], ["In", 0.2533, 0.2236, 0.4469], ["Ga", 0.033, 0.5192, 0.4433], ["In", 0.2478, 0.7919, 0.4652], ["Ga", 0.5078, 0.9855, 0.4342], ["In", 0.723, 0.2298, 0.453], ["Ga", 0.4949, 0.517, 0.4336], ["In", 0.7223, 0.7318, 0.4408], ["P", 0.1225, 0.3686, 0.4], ["P", 0.3935, 0.1251, 0.3978], ["P", 0.1142, 0.876, 0.4049], ["P", 0.3734, 0.6514, 0.4001], ["P", 0.6136, 0.3697, 0.4024], ["P", 0.8722, 0.1429, 0.3957], ["P", 0.6212, 0.8656, 0.3904], ["P", 0.8925, 0.6296, 0.404], ["Ga", 0.001, 0.2545, 0.354], ["In", 0.2477, 0.9962, 0.356], ["Ga", 0.0037, 0.7544, 0.356], ["In", 0.2549, 0.5055, 0.3566], ["Ga", 0.5029, 0.2522, 0.3534], ["In", 0.756, 0.0041, 0.3525], ["Ga", 0.494, 0.7455, 0.3519], ["In", 0.7539, 0.4981, 0.357], ["P", 0.1144, 0.125, 0.3099], ["P", 0.3856, 0.375, 0.3099], ["P", 0.1144, 0.625, 0.3099], ["P", 0.3856, 0.875, 0.3099], ["P", 0.6144, 0.125, 0.3099], ["P", 0.8856, 0.375, 0.3099], ["P", 0.6144, 0.625, 0.3099], ["P", 0.8856, 0.875, 0.3099], ["Ga", 0.0, 0.0, 0.2656], ["In", 0.25, 0.25, 0.2656], ["Ga", 0.0, 0.5, 0.2656], ["In", 0.25, 0.75, 0.2656], ["Ga", 0.5, 0.0, 0.2656], ["In", 0.75, 0.25, 0.2656], ["Ga", 0.5, 0.5, 0.2656], ["In", 0.75, 0.75, 0.2656], ["P", 0.1144, 0.375, 0.2213], ["P", 0.3856, 0.125, 0.2213], ["P", 0.1144, 0.875, 0.2213], ["P", 0.3856, 0.625, 0.2213], ["P", 0.6144, 0.375, 0.2213], ["P", 0.8856, 0.125, 0.2213], ["P", 0.6144, 0.875, 0.2213], ["P", 0.8856, 0.625, 0.2213], ["Ga", 0.0, 0.25, 0.1771], ["In", 0.25, 0.0, 0.1771], ["Ga", 0.0, 0.75, 0.1771], ["In", 0.25, 0.5, 0.1771], ["Ga", 0.5, 0.25, 0.1771], ["In", 0.75, 0.0, 0.1771], ["Ga", 0.5, 0.75, 0.1771], ["In", 0.75, 0.5, 0.1771], ["P", 0.1144, 0.125, 0.1328], ["P", 0.3856, 0.375, 0.1328], ["P", 0.1144, 0.625, 0.1328], ["P", 0.3856, 0.875, 0.1328], ["P", 0.6144, 0.125, 0.1328], ["P", 0.8856, 0.375, 0.1328], ["P", 0.6144, 0.625, 0.1328], ["P", 0.8856, 0.875, 0.1328], ["Ga", 0.005, 0.0025, 0.0857], ["In", 0.246, 0.2479, 0.0864], ["Ga", 0.0032, 0.4989, 0.0891], ["In", 0.2447, 0.7517, 0.0869], ["Ga", 0.4935, 0.0051, 0.0892], ["In", 0.7526, 0.2478, 0.0876], ["Ga", 0.4945, 0.5048, 0.0888], ["In", 0.7505, 0.749, 0.0902], ["P", 0.1167, 0.3819, 0.0425], ["P", 0.3716, 0.1109, 0.0401], ["P", 0.1218, 0.8792, 0.038], ["P", 0.3726, 0.6186, 0.0422], ["P", 0.6116, 0.3798, 0.0469], ["P", 0.8913, 0.1295, 0.0407], ["P", 0.6084, 0.8755, 0.0498], ["P", 0.8882, 0.6248, 0.0472], ["Ga", 0.9922, 0.2748, 0.9963], ["In", 0.2851, 0.9545, 0.9849], ["Ga", 0.989, 0.7537, 0.0008], ["In", 0.2609, 0.4805, 0.9903], ["Ga", 0.4913, 0.2532, 0.0079], ["In", 0.7545, 0.9842, 0.0077], ["Ga", 0.5001, 0.7477, 0.0067], ["In", 0.7443, 0.5107, 0.0051], ["O", 0.3876, 0.2136, 0.6261], ["Al", 0.0444, 0.2018, 0.6795], ["Ti", 0.6119, 0.118, 0.9275], ["O", 0.0657, 0.8849, 0.8436], ["Al", 0.3704, 0.6542, 0.5624], ["Ti", 0.0798, 0.9744, 0.8932], ["Ti", 0.4322, 0.3748, 0.9157], ["O", 0.6991, 0.8938, 0.6132], ["O", 0.7162, 0.5663, 0.7447], ["O", 0.15, 0.6832, 0.8808], ["O", 0.7367, 0.0238, 0.7503], ["O", 0.535, 0.2618, 0.9114], ["Ti", 0.8017, 0.4373, 0.7371], ["O", 0.33, 0.6287, 0.615], ["O", 0.7783, 0.0251, 0.5444], ["O", 0.8026, 0.6094, 0.5303], ["Al", 0.2397, 0.1963, 0.6146], ["O", 0.2877, 0.5259, 0.5492], ["Ti", 0.4894, 0.963, 0.8041], ["O", 0.3873, 0.7693, 0.8848], ["O", 0.645, 0.3269, 0.8125], ["Ti", 0.4998, 0.8572, 0.906], ["Ti", 0.6296, 0.798, 0.6521], ["Ti", 0.7813, 0.1251, 0.7094], ["O", 0.1373, 0.0841, 0.769], ["O", 0.2623, 0.2991, 0.7961], ["Al", 0.1074, 0.4505, 0.711], ["Al", 0.137, 0.2371, 0.7711], ["Ti", 0.8356, 0.9046, 0.9217], ["Ti", 0.2187, 0.9462, 0.7707], ["O", 0.6848, 0.0981, 0.6652], ["O", 0.3351, 0.7506, 0.5214], ["O", 0.2962, 0.5685, 0.829], ["O", 0.1806, 0.7821, 0.7781], ["O", 0.5016, 0.8769, 0.6633], ["O", 0.6354, 0.0615, 0.4655], ["Ti", 0.1646, 0.0606, 0.5198], ["O", 0.1008, 0.5007, 0.6578], ["O", 0.0502, 0.5407, 0.5777], ["O", 0.3023, 0.9321, 0.7249], ["O", 0.7621, 0.4433, 0.6778], ["O", 0.0808, 0.6489, 0.9691], ["Ti", 0.7578, 0.6185, 0.798], ["Ti", 0.19, 0.5004, 0.6063], ["O", 0.0265, 0.3251, 0.7969], ["O", 0.6089, 0.4614, 0.5438], ["O", 0.1676, 0.5913, 0.4681], ["O", 0.774, 0.5612, 0.9427], ["O", 0.4267, 0.8752, 0.4644], ["Ti", 0.8893, 0.1601, 0.8777], ["O", 0.8421, 0.7011, 0.8433], ["O", 0.6988, 0.973, 0.9458], ["O", 0.459, 0.2615, 0.5343], ["Ti", 0.8562, 0.172, 0.5503], ["Ti", 0.6991, 0.1882, 0.7944], ["Al", 0.6823, 0.8751, 0.7467], ["O", 0.9743, 0.8101, 0.9088], ["O", 0.0988, 0.1233, 0.4661], ["O", 0.9324, 0.1156, 0.7006], ["O", 0.7119, 0.2484, 0.5245], ["O", 0.7162, 0.7847, 0.7898], ["O", 0.2872, 0.2968, 0.8943], ["O", 0.334, 0.9704, 0.8104], ["Ti", 0.9243, 0.4544, 0.6531], ["Al", 0.634, 0.6184, 0.93], ["Ti", 0.1237, 0.276, 0.9072], ["O", 0.8201, 0.503, 0.6066], ["Ti", 0.991, 0.4383, 0.8316], ["O", 0.9588, 0.3098, 0.6506], ["O", 0.6421, 0.7518, 0.9009], ["O", 0.9748, 0.4595, 0.4942], ["O", 0.9346, 0.0326, 0.9183], ["Al", 0.4258, 0.6049, 0.6606], ["O", 0.8907, 0.2246, 0.4818], ["O", 0.5602, 0.8746, 0.8439], ["O", 0.4446, 0.3996, 0.8528], ["O", 0.6323, 0.5793, 0.829], ["O", 0.5248, 0.89, 0.7523], ["O", 0.136, 0.4182, 0.8612], ["O", 0.5671, 0.1017, 0.8045], ["Ti", 0.2552, 0.4779, 0.4965], ["O", 0.2915, 0.5472, 0.9217], ["O", 0.1966, 0.9574, 0.9286], ["O", 0.3871, 0.4477, 0.4695], ["O", 0.9635, 0.541, 0.8928], ["O", 0.5769, 0.1356, 0.5837], ["O", 0.4738, 0.9618, 0.5424], ["O", 0.8653, 0.9404, 0.4666], ["Ti", 0.2866, 0.3891, 0.8393], ["O", 0.8507, 0.4776, 0.7961], ["Al", 0.3013, 0.646, 0.8785], ["O", 0.2575, 0.094, 0.5718], ["O", 0.95, 0.4745, 0.7146], ["O", 0.1889, 0.5337, 0.7445], ["Ti", 0.6949, 0.0557, 0.6104], ["O", 0.1192, 0.4181, 0.9446], ["O", 0.143, 0.1385, 0.6482], ["O", 0.6495, 0.8194, 0.4977], ["O", 0.6115, 0.5951, 0.467], ["O", 0.5452, 0.5047, 0.9096], ["O", 0.0241, 0.1495, 0.5418], ["O", 0.0451, 0.5949, 0.8142], ["Al", 0.7053, 0.8046, 0.8482], ["O", 0.151, 0.9148, 0.5076], ["Ti", 0.4108, 0.1041, 0.5495], ["O", 0.5896, 0.3695, 0.6182], ["O", 0.0793, 0.1325, 0.8743], ["Ti", 0.8586, 0.4363, 0.9191], ["O", 0.0837, 0.2047, 0.9552], ["O", 0.3989, 0.3564, 0.9737], ["O", 0.754, 0.2658, 0.7416], ["O", 0.6009, 0.6436, 0.9825], ["Ti", 0.5924, 0.2935, 0.5593], ["O", 0.8202, 0.1637, 0.6032], ["O", 0.8723, 0.3676, 0.9727], ["O", 0.5983, 0.155, 0.9819], ["Al", 0.4221, 0.8442, 0.7101], ["O", 0.7559, 0.1728, 0.9061], ["O", 0.867, 0.8462, 0.9802], ["O", 0.3955, 0.4552, 0.6657], ["O", 0.5222, 0.6939, 0.5504], ["O", 0.8286, 0.1557, 0.8254], ["O", 0.7134, 0.8112, 0.6987], ["O", 0.4056, 0.6956, 0.7024], ["Ti", 0.1869, 0.6286, 0.7882], ["Ti", 0.6081, 0.4354, 0.853], ["Ti", 0.0029, 0.7434, 0.8583], ["Ti", 0.9128, 0.5018, 0.5518], ["Ti", 0.107, 0.5671, 0.9224], ["O", 0.1811, 0.3324, 0.4975], ["O", 0.1163, 0.2949, 0.7186], ["Ti", 0.7337, 0.9593, 0.4959], ["O", 0.9529, 0.3137, 0.8858], ["O", 0.3168, 0.1073, 0.4986], ["O", 0.5875, 0.6215, 0.6424], ["O", 0.7883, 0.9201, 0.869], ["O", 0.2053, 0.3498, 0.6006], ["O", 0.4949, 0.0173, 0.9066], ["O", 0.7451, 0.4107, 0.8817], ["Al", 0.6788, 0.4929, 0.634], ["Ti", 0.0143, 0.2929, 0.5046], ["Al", 0.454, 0.3376, 0.6419], ["O", 0.4344, 0.8453, 0.9652], ["Ti", 0.6422, 0.6, 0.5248], ["Al", 0.479, 0.827, 0.5151], ["O", 0.9222, 0.3389, 0.5536]]}, "definitions": "The barrier for holes is the channel's valence edge less the insulator's, and that for electrons is the insulator's conduction edge less the channel's. By our own rule, the glass's valence edge passes over one filled level for every 20 anions, which in oxides usually puts it 0.2 to 0.7 eV under the highest, and with nitrogen can put it further. Its conduction edge passes over up to as many empty levels that are spread over fewer than ten atoms.", "run_times": ["r²SCAN and HSE06 on the channel's crystal in our DFT code (8 atoms): 85 s on 16 vCPUs (Intel Xeon).", "melt, quench and vibrations of the glass with PET-MAD, 6 runs (114 atoms): 1,011 to 3,259 s each on 4 vCPUs (AMD EPYC, Intel Xeon).", "r²SCAN relaxation of the glass in our DFT code, 6 runs (114 atoms): 155 to 1,145 s each on 16 vCPUs (AMD EPYC, Intel Xeon).", "levels of the glass in our DFT code, once with HSE06 and twice with dielectric-dependent PBE0, 6 runs (114 atoms): 428 to 789 s each on 16 vCPUs (AMD EPYC, Intel Xeon).", "melt and quench of the insulator on the channel with PET-MAD, 10 runs (234 atoms): 508 to 1,256 s each on 16 vCPUs (AMD EPYC, Intel Xeon).", "r²SCAN relaxation of the stack in our DFT code, 10 runs (234 atoms): 165 to 894 s each on 16 vCPUs (AMD EPYC, Intel Xeon)."]}